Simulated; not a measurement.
{"formula": "C8H5CuN2O2", "space_group": "P2_1/c", "property": "electric field gradients and quadrupole couplings", "method": {"name": "r²SCAN+rVV10", "program": "dft", "known_error": "In our tests on 74 crystals, 83 quadrupole couplings of various elements lay typically 10% from the measured ones, and within 25% four times in five, though small ones can be far off."}, "notes": ["The gradients are for atoms at rest. Vzz is the tensor's principal value of largest size. A coupling is the size of eQVzz/h, for the isotope's tabulated quadrupole moment Q (Stone, IAEA, INDC(NDS)-0833, 2021). A site's number counts its element's sites in the structure's order.", "Our tests had no ²H, and no ¹⁴N in a molecule. Where water or a CH₃, NH₃ or NH₄ group turns, a measured coupling is an average, and can be far smaller.", "The remaining notes are on the crystal's structure and ground state.", "r²SCAN binds monovalent Cu in oxides too weakly against divalent Cu and the metal, by about 0.1 eV for each Cu atom in our test against measurement. So it makes Cu₂O unstable against CuO and Cu, though the real one is stable.", "r²SCAN+rVV10 puts Cu's and Ag's filled d levels too high, so such a compound's gap is typically 0.6 to 1.1 eV too narrow, and can close."], "caution": "Some of these results are doubtful; see the notes after them.", "values": {"sites": {"Cu": {"Vzz_1e21_V_per_m2": 10.9, "asymmetry": 0.55, "Vzz_axis": "at 86° to its shortest bond (to O)", "isotope": "63Cu", "quadrupole_coupling_size_MHz": 58.2, "highest_NQR_line_MHz": 30.5}, "C1": {"Vzz_1e21_V_per_m2": 2.58, "asymmetry": 0.87}, "C2": {"Vzz_1e21_V_per_m2": 2.05, "asymmetry": 0.78}, "C3": {"Vzz_1e21_V_per_m2": 2.22, "asymmetry": 0.38}, "C4": {"Vzz_1e21_V_per_m2": 2.55, "asymmetry": 0.35}, "C5": {"Vzz_1e21_V_per_m2": 3.13, "asymmetry": 0.13}, "C6": {"Vzz_1e21_V_per_m2": 2.94, "asymmetry": 0.19}, "C7": {"Vzz_1e21_V_per_m2": 3.12, "asymmetry": 0.12}, "C8": {"Vzz_1e21_V_per_m2": 3.49, "asymmetry": 0.09}, "O1": {"Vzz_1e21_V_per_m2": -11.9, "asymmetry": 0.97, "isotope": "17O", "quadrupole_coupling_size_MHz": 7.35, "highest_NQR_line_MHz": 1.95}, "O2": {"Vzz_1e21_V_per_m2": 12.6, "asymmetry": 0.5, "isotope": "17O", "quadrupole_coupling_size_MHz": 7.81, "highest_NQR_line_MHz": 2.24}, "N1": {"Vzz_1e21_V_per_m2": 8.7, "asymmetry": 0.1, "isotope": "14N", "quadrupole_coupling_size_MHz": 4.3, "highest_NQR_line_MHz": 3.33}, "N2": {"Vzz_1e21_V_per_m2": -7.79, "asymmetry": 0.87, "isotope": "14N", "quadrupole_coupling_size_MHz": 3.85, "highest_NQR_line_MHz": 3.73}, "H1": {"Vzz_1e21_V_per_m2": 3.11, "asymmetry": 0.2, "isotope": "2H", "quadrupole_coupling_size_MHz": 0.215, "highest_NQR_line_MHz": 0.172}, "H2": {"Vzz_1e21_V_per_m2": 2.89, "asymmetry": 0.05, "isotope": "2H", "quadrupole_coupling_size_MHz": 0.199, "highest_NQR_line_MHz": 0.152}, "H3": {"Vzz_1e21_V_per_m2": 2.9, "asymmetry": 0.04, "isotope": "2H", "quadrupole_coupling_size_MHz": 0.2, "highest_NQR_line_MHz": 0.152}, "H4": {"Vzz_1e21_V_per_m2": 2.89, "asymmetry": 0.07, "isotope": "2H", "quadrupole_coupling_size_MHz": 0.2, "highest_NQR_line_MHz": 0.153}, "H5": {"Vzz_1e21_V_per_m2": 2.88, "asymmetry": 0.08, "isotope": "2H", "quadrupole_coupling_size_MHz": 0.199, "highest_NQR_line_MHz": 0.153}}}, "structure": {"cell": {"a": 6.97, "b": 7.736, "c": 12.71, "beta": 101.94}, "sites": [["Cu", "4e", 0.0484, 0.0278, 0.0989], ["C", "4e", 0.1657, 0.0079, 0.3516], ["C", "4e", 0.1713, 0.7104, 0.0306], ["C", "4e", 0.2525, 0.0709, 0.4583], ["C", "4e", 0.2543, 0.5378, 0.0471], ["C", "4e", 0.3291, 0.2381, 0.4731], ["C", "4e", 0.3342, 0.0231, 0.6506], ["C", "4e", 0.4092, 0.2041, 0.0759], ["C", "4e", 0.4136, 0.1869, 0.6645], ["O", "4e", 0.1468, 0.099, 0.2685], ["O", "4e", 0.1654, 0.694, 0.6123], ["N", "4e", 0.1008, 0.7328, 0.4313], ["N", "4e", 0.1044, 0.6571, 0.8465], ["H", "4e", 0.0394, 0.7096, 0.7743], ["H", "4e", 0.3227, 0.1803, 0.9031], ["H", "4e", 0.3301, 0.5598, 0.2187], ["H", "4e", 0.4699, 0.0747, 0.0879], ["H", "4e", 0.4768, 0.232, 0.7448]], "relaxed_in": "r²SCAN+rVV10", "starting_structure": "a measured one from the Crystallography Open Database"}, "ground_state": {"method": "r²SCAN+rVV10", "program": "dft", "energy_above_hull_meV_per_atom": 239, "magnetic_order": "none"}, "notes_on_the_results": {"notes": ["By Löwdin's projections, Cu's d orbitals hold 9.70 electrons, and dxy + dx²−y² − (dxz + dyz)/2 − dz² is −0.07, with z along the axis of Vzz. These counts move charge from anions to cations, so they compare only between sites with like neighbours, and to about 0.03 electron. A positive imbalance makes Vzz more positive, but uneven p orbitals, which aren't counted, often outweigh it.", "Where the asymmetry is near 1, Vzz's sign and axis say little.", "The remaining notes are on the crystal's structure and ground state.", "Its volume ends 7% smaller than in the measured structure from which it began. The calculation leaves out thermal and zero-point expansion."]}, "run_times": {"this_property": ["r²SCAN+rVV10 single point with electric field gradients (72 atoms, 75 k-points): 34 s on 16 vCPUs (AMD EPYC).", "r²SCAN+rVV10 single point (72 atoms, 75 k-points): 59 s on 16 vCPUs (AMD EPYC).", "Together these used 25 vCPU-minutes."]}}